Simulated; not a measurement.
{"formula": "CaCl2", "space_group": "P4_2/mnm", "property": "band gap", "method": {"name": "HSE06, without phonons or spin–orbit coupling, but for the values that name the coupling", "program": "dft"}, "notes": ["The remaining notes are on the crystal's structure and ground state.", "A measured crystal that otherwise matches it is reported with a distortion to a lower symmetry, which the calculated one lacks.", "A real form can lie above another if it is made at high pressure or temperature. DFT can also misrank two forms, as r²SCAN puts rutile above anatase, and hcp Co above bcc."], "caution": "The crystal's structure or ground state is in some doubt; see the notes after the results.", "structure": {"cell": {"a": 6.365, "c": 4.147}, "sites": [["Ca", "2a", 0, 0, 0], ["Cl", "4f", 0.3026, 0.3026, 0]], "relaxed_in": "r²SCAN+rVV10", "starting_structure": "a calculated one from the Materials Project"}, "values": {"band_gap_eV": 6.92, "gap_type": "direct", "valence_top_at": "Γ", "conduction_bottom_at": "Γ", "least_direct_gap_eV": 6.92, "band_gap_with_spin_orbit_eV": 6.92}, "measured": ["Measured on CaCl2 (Pnnm): band gap 10.5 eV (single crystal, XPS and quantum yield)."], "ground_state": {"method": "r²SCAN+rVV10", "program": "dft", "energy_above_hull_meV_per_atom": 13, "band_gap_eV": 5.88, "magnetic_order": "none"}, "notes_on_the_results": {"notes": ["Spin–orbit coupling doesn't change the gap in r²SCAN on this structure, and so is taken not to change HSE06's.", "The remaining notes are on the crystal's structure and ground state.", "The crystal lies 13 meV per atom above another structure of this formula, one built by analogy in space group Pbca."], "on_the_method": {"known_error": "In our tests on 19 halides to which it gave over 6 eV, HSE06 was 2 eV narrower than the measured gap on average."}}, "run_times": {"this_property": ["HSE06 single point with band energies (6 atoms, 45 k-points, bands at 5 k-points): 10 s on 16 vCPUs (AMD EPYC).", "r²SCAN single point, 2 runs (6 atoms): 6 s (54 k-points) and 7 s (216 k-points) on 4 vCPUs (AMD EPYC).", "r²SCAN single point with band energies, 2 runs (6 atoms, 54 k-points): 5 s (bands at 10 k-points) and 10 s (bands at 60 k-points) on 4 vCPUs (AMD EPYC).", "r²SCAN+SOC single point with band energies (6 atoms, 54 k-points, with a search for the band edges over many further k-points): 8 s on 16 vCPUs (AMD EPYC).", "Together these used 6.7 vCPU-minutes.", "Of these, the runs added for a study of the band edges with spin–orbit coupling (methods run: r²SCAN, r²SCAN+SOC) used 4.0 vCPU-minutes.", "A calculation may also rest on runs that weren't added for it."]}}